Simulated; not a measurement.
{"formula": "CdGa2Te4", "space_group": "I-4", "property": "large polarons", "method": {"name": "r²SCAN+rVV10, by Fröhlich's model and Feynman's solution of it, from the band masses, the Born charges and the vibrations at Γ, with the response to a field in r²SCAN", "program": "dft", "known_error": "In our tests on six simple semiconductors and halides, the electrons' coupling lay within 20% of the value that follows from measurements in five (listed by Devreese, arXiv:cond-mat/0004497) and was half of it in CuCl (whose measured phonon we took from memory), and holes, edges of d or f bands and compounds of Pb, Bi or Po weren't tested."}, "notes": ["Spin–orbit coupling is left out. Where an edge is made of the levels of Te, other than s levels, it can change that carrier's mass severalfold, and the other values change with the mass.", "Masses are in electron masses, at the polar phonons' energy from each band edge, and α is the Fröhlich coupling. The model leaves out short-range forces, which can trap a carrier whatever its α.", "Here k is in the reciprocal vectors of the cell that is given.", "The remaining notes are on the crystal's structure and ground state.", "The gap in r²SCAN+rVV10 is typically 20 to 30% too narrow, by our tests.", "With spin–orbit coupling a gap in r²SCAN+rVV10 is usually too narrow, so it needn't be nearer the real one than the gap without."], "caution": "Some of these results are doubtful; see the notes after them.", "structure": {"cell": {"a": 6.166, "c": 11.767}, "sites": [["Cd", "2a", 0, 0, 0], ["Ga", "2b", 0, 0, 0.5], ["Ga", "2c", 0, 0.5, 0.25], ["Te", "8g", 0.2238, 0.2481, 0.6386]], "relaxed_in": "r²SCAN+rVV10", "starting_structure": "a measured one from the Crystallography Open Database"}, "values": {"electron_frohlich_coupling": null, "electron_polaron_binding_meV": null, "electron_polaron_mass_m_e": null, "hole_frohlich_coupling": 0.472, "hole_polaron_binding_meV": 10, "hole_polaron_mass_m_e": 0.49, "mean_longitudinal_polar_phonon_meV": 21}, "ground_state": {"method": "r²SCAN+rVV10", "program": "dft", "energy_above_hull_meV_per_atom": 0, "magnetic_order": "none"}, "notes_on_the_results": {"notes": ["ε∞ is 8.70 and ε₀ is 11.4, and 1/ε∞ − 1/ε₀, as a mean over directions, is 0.0275. The longitudinal polar modes that screen most lie between 12 and 28 meV.", "Electrons, at the zone-boundary point k = (0, 0, 1): the conductivity mass is 0.34, and α uses ⟨√m⟩² = 0.35. Summed over the polar modes, α is 0.42, and with a mean phonon of 21 meV the length √(ħ/2mω) is 22.7 Å. The polaron is bound by 9.0 meV, and its mass is 0.37. None of these numbers for the electrons counts as a value, since in r²SCAN+rVV10 another valley at Γ, or a flat stretch of the band, lies within 0.05 eV of their edge, and the model leaves that out.", "Holes, at Γ: the conductivity mass is 0.45, and α uses ⟨√m⟩² = 0.45, over 2 bands. Summed over the polar modes, α is 0.47, and with a mean phonon of 21 meV the length √(ħ/2mω) is 19.9 Å. The polaron is bound by 10.2 meV, and its mass is 0.49. With the band's anisotropy, the coupling is taken to add to the polaron's mass as α = 0.52 would in a round band. By direction and band, the masses run from about 0.11 to 2.1 or more, so one mass stands for them only roughly."]}, "run_times": {"this_property": ["r²SCAN+rVV10 finite-difference Γ-point phonons with their ground state (7 atoms, 75 k-points): 3.2 min on 4 vCPUs (Intel Xeon Platinum 8488C).", "r²SCAN DFPT permittivity and Born charges with their ground state (7 atoms, 75 k-points, 7×7×7 k-mesh for the density and further k-points of its own for the field's response): 98 s on 4 vCPUs (AMD EPYC 9R45).", "r²SCAN+rVV10 single point with band energies, 5 runs (7 atoms, 4×4×4 k-mesh): from 8 s (bands at 5 k-points) to 19 s (bands at 49 k-points) on 4 vCPUs (AMD EPYC), summing to 69 s.", "Together these used 24 vCPU-minutes."]}}